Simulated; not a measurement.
{"fragment": "Ru(cyclo[CCHCHCHCH])", "formula": "RuC5H4", "covered_by": "Si*, 14 in the cell, or 14.4 a nm²", "face": "CsCl-type RuSi(110)", "about": "Part of a network of reactions for the thermal atomic layer deposition of RuSi on itself. The slab was cut from the crystal at rev-vdW-DF2's lattice (a = 2.931 Å), and is 6.3 Å thick, with its lowest 50% of atoms held and Ru and Si outermost. In rev-vdW-DF2 it had the lowest surface energy of 8 endings of 5 low-index faces that aren't polar, each in its smallest cell, at chemical potentials midway between those of the film's equilibria with its two neighbouring solids. In rev-vdW-DF2's tests of this slab with Cl, CO and an adatom, a finer k-mesh than the energies' moved an energy of adsorption by up to 0.03 eV (1.5%), a wider cell (where the site was the same) by 0.02 eV (1.1%), and more held layers by 0.04 eV (2.2%), where the percentages are of those energies' mean size. The film is taken to be this form of the crystal, though it may grow in another, or be amorphous.", "method": "Plane-wave PAW DFT in our DFT code. rev-vdW-DF2 made the structures and vibrations, from starts that learned potentials proposed, and r²SCAN+rVV10, optB88-vdW and RPBE are single points on those structures. optB88-vdW is close kin to rev-vdW-DF2, so their agreement shows little. RPBE has no dispersion, so it binds large fragments too weakly, to the slab and to each other. A star marks what is adsorbed. Energies are electronic, with no zero-point energy unless they say so. PET-MAD ran with D3 dispersion. The slab is Ru32Si32, with its lowest 32 atoms held, in a cell of 0.97 nm² by 25 Å, with a dipole correction. Its k-mesh is 2×2 shifted for structures and 3×3 for energies, which are extrapolated from a Gaussian smearing of 0.2 eV. Each energy had a search for lower electronic states. rev-vdW-DF2's also tested for a magnet, and the other methods have spin only where it found one. In a bond or a structure the slab's atoms are marked (s) and the layer's (l), and z is from the slab's highest atom under the layer alone. Atoms count as bonded within 1.22 times the sum of their covalent radii plus 0.1 Å, and hollows of different stacking aren't told apart. Wavenumbers are with the slab held still, so by the reduced mass the stretch of a bond to one of its atoms is too low, by up to about half where that atom is much the lighter. The layer is held still too, so the stretch of a heavy atom's bond to one of its light atoms can be several times too low. The layer serves as the surface. Its atoms stay near their places in the lowest arrangement found in which all touch the slab, and none of the slab's moves by over about 1.8 Å. Each energy is taken against that layer alone. Whatever the equation names is added to the whole layer. Whether such a layer would form, or last at a process's temperature, isn't tested here.", "the_layer_alone_in_rev-vdW-DF2": {"copies_by_their_bonds": {"Si to 1 Ru and 1 Si": 10, "Si to 2 Ru and 1 Si": 4}, "contacts_of_bonding_length_between_copies": {"Si–Si": 22}}, "known_errors": ["Against 9 binding energies of H, O and small molecules on Ru, Rh and Ir, derived from measurements, the mean absolute error was 0.33 eV (29% of the mean size) in rev-vdW-DF2, 0.49 (43%) in r²SCAN+rVV10, 0.33 (29%) in optB88-vdW and 0.29 (25%) in RPBE. In rev-vdW-DF2, all of them were too strong. RPBE's error is mostly that of NH₃ and two alkanes, which it binds too weakly or not at all. In rev-vdW-DF2, 7 differences between them of over 0.2 eV (0.61 on average) were 25% off, and 100% had the right sign. So rev-vdW-DF2 missed our pass mark (0.2 eV and 25%, with differences under 50% off and 85% right in sign). Trends between faces are barely tested. No measured case had a halogen, a precursor or a large ligand, or was on Mo or a compound.", "In all 26 whole reactions that were checked against tabulated enthalpies (of metal halides, carbonyls and RuO₄), all four methods put the way from the gaseous precursor to the film too far uphill, by a mean 1.6 to 1.9 eV a molecule (47% to 57% of the mean size). Their spread doesn't show this error, and how it's shared among the steps is unknown.", "That check is of clean faces. Among spectators only two values were checked, water's binding among O on Ru and CO's barrier to burning among O on Rh (with 0.44 of a layer, against the measured 0.5), and the mean absolute error was 0.18 eV (20% of the mean size) in rev-vdW-DF2, 0.33 (37%) in r²SCAN+rVV10, 0.18 (21%) in optB88-vdW and 0.27 (30%) in RPBE. These are too few for a pass.", "A lower arrangement may exist. A fragment that is no step's reactant has seldom had such a start.", "Of 161 random states and tops on covered faces, a search twice as long from another seed found one lower by over 0.1 eV for 29 (18%), by 1.12 eV at most, and only a higher one for 25. It found one for 1 of the 2 that had none.", "In 14 random cases with no spin in the narrower cells, VASP's r²SCAN+rVV10 gave the saddles' heights over their two ends within 0.008 eV of this program's on average (1.0% of their mean size), and 0.04 eV at worst."], "search": "The learned potential PET-MAD relaxed 112 starts, and then 96 changes to the lowest. Another learned potential relaxed the lowest again, with more starts. DFT relaxed 4 of the proposed structures.", "reaction": "Ru(solid) + 5 CH4(g) → Ru(cyclo[CCHCHCHCH])* + 8 H2(g)", "its_energy_eV": {"covered": {"rev-vdW-DF2": 5.27, "r²SCAN+rVV10": 5.77, "optB88-vdW": 5.27, "RPBE": 6.33, "range": "1.06 eV, 19% of their mean size (0.50 eV without RPBE)", "signs": "agree"}, "clean": {"rev-vdW-DF2": 6.25, "r²SCAN+rVV10": 6.89, "optB88-vdW": 6.29, "RPBE": 7.58}}, "rise_from_the_clean_face_eV": {"rev-vdW-DF2": -0.98, "r²SCAN+rVV10": -1.12, "optB88-vdW": -1.03, "RPBE": -1.25, "range": "0.27 eV, 25% of their mean size (0.14 eV without RPBE)", "signs": "agree"}, "in_rev-vdW-DF2": {"bonded": "Ru to 4 Si; C to 1 Si", "bonded_on_the_clean_face": "Ru to 2 Ru and 2 Si; C to 1 Ru", "bonds_to_the_slab_Å": {"Ru1–Si(l)": [2.36, 2.38, 2.38, 2.42], "C2–Si(l)": [1.89]}, "own_bonds_Å": {"Ru1–C2": 2.19, "Ru1–C3": 2.23, "C2–C3": 1.45, "Ru1–C5": 2.31, "C3–C5": 1.43, "Ru1–C7": 2.32, "C5–C7": 1.43, "Ru1–C9": 2.24, "C2–C9": 1.46, "C7–C9": 1.42}, "bader_charge_e": -1.17, "bader_charges_e": {"Ru1": -0.33, "C2": -0.71, "C3": -0.1, "C5": -0.1, "C7": -0.09, "C9": -0.11}, "work_function_eV": {"the_layer_alone": 4.31, "with_it": 3.85}, "structure_Å": "Ru1 0.00 0.00 3.50; C2 -1.68 -0.21 4.90; C3 -0.97 1.01 5.24; H4 -1.38 2.01 5.14; C5 0.35 0.68 5.68; H6 1.10 1.39 6.01; C7 0.49 -0.74 5.65; H8 1.37 -1.30 5.94; C9 -0.74 -1.29 5.18; H10 -0.94 -2.35 5.02; Si(l) -0.18 -1.74 1.89; Si(l) -2.37 -0.31 3.14; Si(l) 1.81 0.47 2.06; Si(l) -0.16 2.02 2.26"}, "doubts": ["Some of these results are doubtful; see the notes after them."], "notes_on_the_results": {"doubts": ["Ru(cyclo[CCHCHCHCH])* moves an atom of the slab or the layer by 1.21 Å, so it doesn't simply lie on the face as that was cut.", "In rev-vdW-DF2 1 of 4 starts of Ru(cyclo[CCHCHCHCH])* didn't stay as they were. The lowest of those moved an atom of the surface by 1.7 Å, 0.12 eV above the given state."]}, "run_times": ["a search for a fragment's layers with the learned potential PET-MAD (84 atoms): 1,604 s on 16 vCPUs (AMD EPYC).", "anneals by molecular dynamics, and relaxations with a learned potential, and not DFT (78 atoms): 102 s on one shared H100.", "relaxations with a learned potential, and not DFT, 2 runs (78 to 88 atoms): 2 to 23 s each on one shared H100.", "rev-vdW-DF2 relaxation of a slab in our DFT code, 9 runs (78 to 88 atoms): 53 to 395 s each on 16 vCPUs (AMD EPYC, Intel Xeon).", "rev-vdW-DF2 single point on a slab in our DFT code, with a search for lower electronic states, 4 runs (78 to 88 atoms): 32 to 235 s each on 16 vCPUs (AMD EPYC, Intel Xeon).", "a search for a fragment's poses with the learned potential PET-MAD (88 atoms): 786 s on 16 vCPUs (AMD EPYC).", "r²SCAN+rVV10 single point on a slab in our DFT code, with a search for lower electronic states, 2 runs (78 to 88 atoms): 114 to 203 s each on 16 vCPUs (AMD EPYC, Intel Xeon).", "optB88-vdW single point on a slab in our DFT code, with a search for lower electronic states, 2 runs (78 to 88 atoms): 37 to 102 s each on 16 vCPUs (AMD EPYC, Intel Xeon).", "RPBE single point on a slab in our DFT code, with a search for lower electronic states, 2 runs (78 to 88 atoms): 24 to 26 s each on 16 vCPUs (AMD EPYC).", "rev-vdW-DF2 force constants of an adsorbate by finite differences in our DFT code, 2 runs (88 atoms): 344 to 789 s each on 16 vCPUs (AMD EPYC)."]}